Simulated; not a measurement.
{"formula": "ZnInGaO4", "space_group": "R3m", "property": "point defect", "of": {"defect": "H on O's site", "site": ["O", "3a", 0, 0, 0.3553]}, "method": {"name": "r²SCAN supercell at one k-point, searched from several starting structures in PBEsol, relaxed in VASP, given its energies by single points in our DFT code, corrected for its size, and set against HSE06's band edges, with VASP's changes of energy in a larger supercell of 175 atoms", "program": "VASP 6.6.1 for the supercells' structures, with our DFT code for their energies, our DFT code for the band edges and the permittivity, and pydefect 0.10.1 for the correction", "known_error": "This sort of defect wasn't checked systematically, but donors' levels deeper than 0.1 eV were 0.4 eV from measured ones on average, and anion vacancies' 0.6 eV; formation energies were 0.5 eV off for Schottky and Frenkel pairs, nearly all in halides, and a like calculation of neutral oxygen vacancies was 0.8 eV off; those tests had no larger supercell. All those tests but the oxygen vacancies' had VASP's energies for the supercells, and not our DFT code's. The cells weren't relaxed again in our DFT code, which would usually change the energies only slightly."}, "notes": ["Only the nearest neighbours are listed, so longer bonds may be left out. An element's sites are numbered in the order in which the structure lists them. HSE06 often makes so wide a gap too narrow, by a few tenths of an eV or, in the widest, by over 2 eV, so levels may lie further from one edge or both than is given, and one just inside the true gap may be missed. The edges' error also passes into the formation energies of charged states, and of those with a shallow or localised carrier.", "The remaining notes are on the crystal's structure and ground state.", "The gap of an oxide of Zn, Cd, In or tetravalent Sn in r²SCAN is often half the real one."], "structure": {"cell": {"a": 3.311, "c": 25.764}, "sites": [["Zn", "3a", 0, 0, 0], ["In", "3a", 0, 0, 0.2157], ["Ga", "3a", 0, 0, 0.4316], ["O", "3a", 0, 0, 0.0977], ["O", "3a", 0, 0, 0.3553], ["O", "3a", 0, 0, 0.5074], ["O", "3a", 0, 0, 0.9235]], "relaxed_in": "r²SCAN", "starting_structure": "a calculated one from the Materials Project"}, "values": {"host_band_gap_eV": 3.01, "stable_charges": [1, 0], "further_charges_may_be_stable": true, "transition_levels": [{"charges": "+1/0", "above_valence_band_eV": 2.98, "below_conduction_band_eV": 0.03, "kind": "shallow donor"}], "formation_energy_with_fermi_level_at_valence_band_top_eV": {"+1": -1.55, "0": 1.43}, "formation_energy_with_fermi_level_in_mid_gap_eV": -0.04, "growth_for_these_energies": {"favours_the_defect": "most", "chemical_potentials_from_elements_at_0_K_eV": {"H": -0.71, "O": -3.07}, "in_equilibrium_with": ["the phases into which the crystal would decompose, in its place", "H₂ gas at 1000 K and 1 bar", "solid ZnO from the Materials Project", "solid ZnGa₂O₄ from the Materials Project", "solid InO from Alexandria"]}}, "ground_state": {"method": "r²SCAN", "program": "our DFT code", "energy_above_hull_meV_per_atom": 22, "magnetic_order": "none"}, "notes_on_the_results": {"notes": ["Charges from +1 to −1 were calculated, in a supercell of 63 atoms whose images lie 9.9 Å apart. There, at one mean-value k-point, away from Γ, VASP relaxed 26 defect structures with PBEsol, and then, with r²SCAN, the best at each charge that the defect held. A relaxation stops, often at its first step in the second functional, once it is predicted to gain under 4 meV more in the first or 8 meV in the second, and that gain is counted. One that runs out of steps may have up to 50 meV left. The size correction (after Kumagai and Oba) uses a static permittivity of 9.4 to 13.0 by axis. Each of three sites of O had its own search through the charges. The numbers here are for the site O2, on which the defect costs least in r²SCAN, to within 0.05 eV, at a charge of +1. Of the four sites that O has, only three were calculated.", "Aligned by the mean electrostatic potential, HSE06's valence-band top lies 0.96 eV below r²SCAN's, and its conduction-band bottom 0.29 eV above r²SCAN's, whose gap is 1.76 eV with the supercell's settings. Unless it is said below, a deep level stays put while those edges move, so its depth changes by that edge's shift.", "The formation energies and levels are from single points in our DFT code with r²SCAN, at the same k-point, on the structures that VASP relaxed: the perfect cell's and the defect's at a charge of +1. The elements' energies are our DFT code's too, as the chemical potentials are. The structures, the spins, the orbitals that decide which states count, the band masses and the changes in the larger supercell are VASP's. So are r²SCAN's own gap and band edges above. Any other structure's energy is VASP's, plus the two codes' difference at the nearest of those charges.", "With r²SCAN, VASP also relaxed the states that are stable or nearly so in a larger supercell, of 175 atoms whose images lie 12.8 Å apart, and corrected them likewise. That changed their energies by 0.00 eV at +1. The results include those changes, while the structures and any other state's energy are the first cell's. Counting from the valence-band top, the first cell alone gave (+1/0) shallow, about 0.029 eV from the conduction-band bottom by a hydrogen-like model.", "The level (+1/0) is shallow: no deeper state of its electron was found by a search that began in PBEsol, and a hydrogen-like model with a calculated band mass of 0.23 free-electron masses binds it by roughly 0.029 eV.", "At a charge of +1, it has 3 Zn at 1.89 Å, where O had 1 Ga at 1.97 Å and 3 Zn at 1.99 Å, and lies 0.4 Å off the site.", "These energies put the crystal 22 meV per atom above its competing phases of other formulas, which is within the functional's error, so it is taken as level with them, which narrows the chemical potentials' range or fixes them.", "At a charge of −1 each of the search's usual starting structures that settled in PBEsol, on this site and two others, left the extra electrons in its conduction band, which lies too low, or just below it, in an orbital that reaches far from the defect. In the perfect supercell, the best of nine other k-points puts the lowest empty level 1.12 eV higher than the usual one does. So eleven distorted starting structures were relaxed again at that k-point, whose total energies can't be set against the usual one's. None on this site gave a settled structure with those electrons localised below the usual k-point's conduction band. A DX centre isn't ruled out.", "The levels on the other sites are only for information, and are from r²SCAN's energies in the first supercell, counted from HSE06's valence-band top. On O4 it costs 0.40 eV more in mid-gap, and has (+1/0) shallow, about 0.029 eV from the conduction-band bottom by a hydrogen-like model. On O1 it costs 0.73 eV more in mid-gap, and has (+1/0) shallow, about 0.029 eV from the conduction-band bottom by a hydrogen-like model.", "H₂ and O₂ are taken as no richer than at 1000 K and 1 bar, and all else is at 0 K. Steam and hydrogen's other gaseous compounds are counted only as solids at 0 K, so in a crystal that hydrogen reduces easily the true formation energy is higher. With the Fermi level less than 1.55 eV above the valence-band top its energy is below zero, so it would form until it had pushed the Fermi level back."]}, "run_times": {"this_property": ["Our DFT code, r²SCAN single point, 3 runs: from 4 s (7 atoms, 121 k-points) to 28 s (63 atoms, 1 k-point) on 4 vCPUs, summing to 52 s.", "Our DFT code, HSE06 single point with band energies (7 atoms, 121 k-points, bands at 3 k-points): 31 s on 16 vCPUs (AMD EPYC).", "Our DFT code, r²SCAN single point with band energies (7 atoms, 432 k-points, bands at 4 k-points): 5 s on 4 vCPUs (AMD EPYC).", "Our DFT code, r²SCAN DFPT Γ-point phonons, permittivity and Born charges with their ground state (7 atoms, 256 k-points, 256-point k-mesh for the density and further k-points of its own for the field's response): 15 s on 16 vCPUs (AMD EPYC).", "pydefect, finite-size charge corrections, 26 runs: 2 to 3 s each on 4 vCPUs, summing to 71 s.", "Its runs, timed or not, include those on the perfect crystal, and any on an element, but not those behind its hull of competing phases."]}}